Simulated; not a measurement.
{"formula": "BaGaF5", "space_group": "P2_12_12_1", "property": "quasiparticle band gap", "method": {"name": "G₀W₀ from r²SCAN, without phonons or spin–orbit coupling, but for the values that name the coupling", "program": "dft", "known_error": "In our tests on 11 crystals to which it gave over 7 eV, G₀W₀ from r²SCAN missed the measured band gap by 0.45 eV on average and by up to 0.9, and was too wide in all five oxides and too narrow in three of four fluorides."}, "notes": ["For the gap with spin–orbit coupling, each band edge is moved as the coupling moves it in r²SCAN.", "Excitons absorb light below this gap: in our calculations on halides by 0.1 eV in a network with a narrow gap, as in PbI₂, and by 0.5 to 2.3 eV where the gap is wide or the complexes are separate, as in NaCl, LiF and Cs₂TiBr₆.", "The DFT code gives the quasiparticle levels, and our own scripts extrapolate them in plane waves and k-points and interpolate them onto a denser mesh of k-points.", "Coordinates of k are in the reciprocal axes of the conventional cell."], "caution": "Some of these results are doubtful; see the notes after them.", "structure": {"cell": {"a": 4.93, "b": 5.679, "c": 13.933}, "sites": [["Ba", "4a", 0.2243, 0.1561, 0.1586], ["Ga", "4a", 0.1802, 0.1428, 0.4152], ["F", "4a", 0.0158, 0.8619, 0.002], ["F", "4a", 0.0356, 0.8945, 0.4846], ["F", "4a", 0.1189, 0.648, 0.1701], ["F", "4a", 0.1612, 0.0731, 0.8295], ["F", "4a", 0.1905, 0.6018, 0.8447]], "relaxed_in": "r²SCAN", "starting_structure": "a measured one from the Crystallography Open Database"}, "values": {"band_gap_eV": 10.77, "gap_type": "direct, or nearly so", "valence_top_at": "Γ", "conduction_bottom_at": "Γ", "least_direct_gap_eV": 10.77, "numerical_error_eV": 0.13, "quasiparticle_weight_at_valence_top": 0.81, "quasiparticle_weight_at_conduction_bottom": 0.88, "gap_between_the_same_states_in_r²SCAN_eV": 7.11, "gap_between_the_same_states_with_bare_exchange_eV": 19.0, "band_gap_with_spin_orbit_eV": 10.76, "least_direct_gap_with_spin_orbit_eV": 10.76}, "ground_state": {"method": "r²SCAN", "program": "dft", "energy_above_hull_meV_per_atom": 0, "band_gap_eV": 7.11, "magnetic_order": "none"}, "notes_on_the_results": {"notes": ["Other k-points, in another valley or along a flat band, lie so near an edge in energy that whether the gap is direct is too close to tell. Taken at face value, the valence band is 0.02 eV lower at a point near k = (0.07, 0.13, 0.5) than at Γ.", "On 18 k-points, with the screening and the empty bands cut off at 100 eV, G₀W₀'s gap is an unconverged 10.24 eV. Extrapolating the mesh, from 9 and 18 points, changes that by −0.01 eV. Extrapolating the basis, by runs with harder PAW files and cutoffs of up to 260 eV on a coarser mesh, and by a remainder that is fitted to higher cutoffs in small cells, changes it by +0.54 eV. The numerical error is about ±0.13 eV, mostly from the basis.", "Leaving out phonons usually makes so wide a gap wider than the real one, but G₀W₀ itself can fall short here, and the two errors then partly cancel: against measured gaps with the phonons' narrowing removed, G₀W₀ from r²SCAN was 0.3 eV too narrow in MgO and 0.9 in LiF.", "Spin–orbit coupling changes r²SCAN's gap by under 0.02 eV.", "The remaining notes are on the crystal's structure and ground state.", "Learned potentials relaxed some other structures of this formula and put them higher, and DFT didn't calculate them, so one may still be lower."]}, "run_times": {"this_property": ["G₀W₀@r²SCAN quasiparticle energies with their ground state, 3 runs (28 atoms): from 42 s (9 k-points, 1,002 bands, 100 eV screening cutoff) to 1.8 min (18 k-points, 1,002 bands, 100 eV screening cutoff) on 16 vCPUs (AMD EPYC), summing to 3.4 min.", "G₀W₀@r²SCAN quasiparticle energies with their ground state, 2 runs (28 atoms, 2 k-points): 35 s (1,002 bands, 100 eV screening cutoff) and 64 s (1,085 bands, 105 eV screening cutoff) on 4 vCPUs (AMD EPYC).", "G₀W₀@r²SCAN quasiparticle energies with their ground state (28 atoms, 2 k-points, 3,846 bands, 260 eV screening cutoff): 1.7 min on 60 vCPUs (Intel Xeon).", "r²SCAN single point with band energies, 2 runs (28 atoms, 24 k-points): 19 s (bands at 1 k-point) and 24 s (bands at 6 k-points) on 4 vCPUs (AMD EPYC).", "r²SCAN+SOC single point with band energies (28 atoms, 24 k-points, with a search for the band edges over many further k-points): 33 s on 16 vCPUs (AMD EPYC).", "Together these used 2.9 vCPU-hours."]}}